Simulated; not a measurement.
{"property": "binding of a point defect to a dislocation", "host": "SiC", "host_structure": "4H", "dislocation": "basal 90° Shockley partial", "burgers_vector": "1/3⟨1-100⟩, 1.78 Å long", "line": "⟨11-20⟩", "glide_plane": "(0001)", "core": "Si core", "form": "glide set, with the single-period reconstruction, which in r²SCAN lies 0.08 eV/Å above the lowest form found", "defect": "W in place of Si", "series": ["Substitutes for Si, and its vacancy, at the basal 90° Shockley partial (Si core; single period) in 4H-SiC, by defect", "W in place of Si at the dislocations of 4H-SiC, by dislocation"], "definition": "The defect's energy in the perfect crystal less that at its best place found at the core, each over the same cell without it, so that a positive value means attraction. The defect is defined by the atoms added and removed, and may take any shape. The main value has the Fermi level at the middle of each method's own gap, and on each side the charge that HSE06 makes stable there, among those found. The cores' own bands keep their filling.", "cell": "A periodic cell of 896 atoms, 12.3 Å long along the line, has two straight dislocations of opposite sign, joined by a ribbon of single Shockley stacking fault. Each lies 19 Å from the nearest other, and the cell was strained to cancel its mean stress, except along the line. The two cores are chemically unlike. One dislocation takes the defect.", "method": "Plane-wave PAW DFT in our DFT code, at 0 K, with no vibrations or spin–orbit coupling. Every run has a cutoff of 330 eV (the middle of its fade, and below the program's default for many elements) and Gaussian smearing of 0.01 eV. r²SCAN relaxed the structures, at its own lattice. The values in HSE06 and a dielectric-dependent r²SCAN hybrid (15.1% exact exchange, which is 1/ε∞ in r²SCAN) are single points on those. Each supercell's energy follows our DFT code's search for lower electronic states, magnetic ones included. The reference is a perfect supercell of 896 atoms with the same length along the line. Forces are under 0.02 eV/Å, at the k-point (¼, ¼, ¼). Charged cells have Kumagai and Oba's correction, with r²SCAN's static permittivity (a mean of 10.0), and the two cells are aligned by the potential at the atoms farthest from the cores. A charge counts only where our own test finds its carriers bound to the defect, and not spread through the cell or along a core. A carrier that only a hybrid's own relaxation would trap is missed.", "search": "At the core the learned potential PET-MAD made 57 relaxations, from unlike sites and from random leaps. At each charge of the main search another learned potential relaxed 33 starts. DFT relaxed 19 structures: the lowest of those and some sites picked for their strain or bonding, and at other charges its own lowest. The perfect crystal was searched likewise, with 12 in DFT.", "known_errors": "This kind of calculation missed its small check against measurements. In Si, r²SCAN binds neutral O 44% and neutral B 90% more strongly than measured, and neutral Au 53% more weakly, though measurements average over sites. A weaker check of sites, mostly against images of nitride alloys, passed with 9 of 10: in eight cases in GaN, AlN and diamond (four from one experiment) r²SCAN puts the solute on the observed side of the core, as its size alone would, and in GaN it picks the dislocation that gathers more Al, but not the one that gathers more Mg. Binding energies in other hosts, and the charge levels, are unchecked. In 15 repeats, a cell with 1.8 times the atoms changed r²SCAN's binding by 0.025 eV (3%) on average, and by up to 0.08 eV (20%) for a charged dopant in GaAs. In 5, a longer line changed it by 0.016 eV (1%) on average. In 29 random cases, two searches from different seeds, one twice as wide and neither with exchanges of atoms, gave main values within 0.05 eV in 25. For a vacancy and an interstitial in SiC they differed by 0.6 and 0.7 eV (19 and 66%). In 6 cases the energy at some charge differed by over 0.1 eV, so the other charges and the levels are less sure. On 67 bindings in 14 semiconductors, r²SCAN in VASP differed by 0.024 eV (2%) on average, and at most by 0.18 eV (43%), for Cu in InP. That leaves out five in which VASP ended in another spin state, and those in which it gave no value. In 58 tests of r²SCAN, PBEsol and RPBE on small cells, these settings gave forces within 0.5% of those at 600 eV with the default cores.", "charge": {"at_the_core": 0, "in_the_perfect_crystal": 1}, "binding_energy_eV": {"r²SCAN": 1.2, "HSE06": 1.02, "dielectric-dependent r²SCAN hybrid": 1.13}, "by_charge": {"+2": {"r²SCAN at the core": "3 C at 1.93–1.99 Å, 0.0 μB, but not stable while the clean core is neutral, so the core itself may hold these carriers", "r²SCAN in the perfect crystal": "4 C at 1.96 Å, 0.0 μB"}, "+1": {"r²SCAN at the core": "3 C at 1.95–2.02 Å, 1.0 μB", "r²SCAN in the perfect crystal": "4 C at 1.98–2.01 Å, 1.0 μB", "binding_eV": {"r²SCAN": 1.07, "HSE06": 1.02}}, "0": {"r²SCAN at the core": "3 C at 1.99–2.02 Å, 2.0 μB", "r²SCAN in the perfect crystal": "4 C at 2.03–2.07 Å, 2.0 μB", "binding_eV": {"r²SCAN": 1.23, "HSE06": 1.14}}, "−1": {"r²SCAN at the core": "3 C at 2.00–2.02 Å, 1.0 μB", "r²SCAN in the perfect crystal": "4 C at 2.03–2.10 Å, 3.0 μB, and metastable, as freeing carriers to a band gains 0.13 eV"}, "−2": {"r²SCAN at the core": "3 C at 2.00–2.09 Å, 0.0 μB, but not stable while the clean core is neutral, so the core itself may hold these carriers", "r²SCAN in the perfect crystal": "4 C at 2.05–2.26 Å, 0.0 μB, and metastable, as freeing carriers to a band gains 0.75 eV"}}, "charge_levels": {"about": "Transitions between the charges that count, in eV above the perfect crystal's valence edge, so with no shallow, hydrogen-like ones. HSE06 has only the charges that r²SCAN makes stable in or near its gap, at the core or in the crystal. The core's are given only within the window in which the clean core stays neutral, as judged by the clean array's bands and by opening a bond to trap two carriers.", "r²SCAN": {"crystal's_gap": 2.61, "in_the_perfect_crystal": {"+2/+1": 0.76, "+1/0": 1.34}, "window": [0.51, 2.07], "at_the_core": {"+1/0": 1.18, "0/−1": 1.7}, "binding_eV_with_the_Fermi_level_at_the_window's_ends": [0.82, 1.61]}, "HSE06": {"crystal's_gap": 3.14, "in_the_perfect_crystal": {"+2/+1": 1.03, "+1/0": 1.69, "0/−1": 3.13}, "window": [0.76, 2.61], "at_the_core": {"+1/0": 1.57, "0/−1": 2.1}, "binding_eV_with_the_Fermi_level_at_the_window's_ends": [0.75, 1.65]}}, "structures_in_r²SCAN": {"about": "Of the main states. Atoms are given in Å from the guest, with z along the line, and at the core y normal to (0001). The crystal's nearest neighbours are 1.89 Å apart. A Löwdin charge depends on its basis, and suits only a comparison of the two places.", "clean_core": {"period_ang": 3.08, "in_6.16_ang_of_line": {"rings_of_3_4_5_or_7_atoms": {"5": 2, "7": 6}, "atoms_without_their_four_usual_neighbours": {"Si bonded to 3 C and 1 Si": 4}}, "shortest_and_longest_bonds_ang": {"Si–C": [1.84, 2.02], "Si–Si": [2.39, 2.39]}, "least_and_greatest_bond_angle_deg": [95, 134]}, "at_the_core": {"ang_from_the_core's_middle": 1.2, "side": "the extra half-plane's (compressed)", "clean_site's_Voronoi_volume_percent_over_the_crystal's": 10.5, "clean_site's_neighbours": {"C": 3, "Si": 1}, "electron's_potential_energy_at_the_clean_site_over_the_far_atoms'_eV": 0.27, "nearest_atoms": "3 C at 1.99–2.02 Å", "ang_off_its_site": 0.21, "host_atoms_that_moved_over_0.3_bonds": 0, "Lowdin_charge_e": 0.86, "moment_added_to_the_cell_muB": 2.0, "guest's_Hirshfeld_moment_muB": 1.06, "atoms": ["W 0.00 0.00 0.00", "C 0.73 -0.66 -1.73", "C 0.87 -0.69 1.67", "C 0.17 2.01 0.11", "Si -2.26 0.10 -1.19", "Si -2.17 0.12 1.84", "Si 0.35 -2.50 -1.48", "Si 2.55 -0.01 -1.49", "Si -0.69 2.58 -1.44", "Si 0.38 -2.51 1.68", "C -0.66 -2.99 0.13", "Si 2.62 -0.03 1.60", "Si 0.02 0.13 3.07", "C -3.05 -0.64 0.32", "Si -0.69 2.61 1.67", "Si 1.94 2.54 0.10", "Si -0.05 0.12 -3.26"]}, "in_the_perfect_crystal": {"nearest_atoms": "4 C at 1.98–2.01 Å", "ang_off_its_site": 0.08, "host_atoms_that_moved_over_0.3_bonds": 0, "Lowdin_charge_e": 1.18, "moment_added_to_the_cell_muB": 1.0, "guest's_Hirshfeld_moment_muB": 0.67, "charge_correction_eV": 0.08, "atoms": ["W 0.00 0.00 0.00", "C -1.90 -0.56 -0.02", "C 0.99 -0.59 1.62", "C 0.98 -0.61 -1.64", "C -0.01 2.01 0.00", "C 0.02 -3.04 -0.01", "Si -1.79 -2.48 -0.01", "Si 0.93 -2.48 1.56", "Si 0.93 -2.49 -1.58", "Si 0.01 0.08 3.11", "Si -2.70 0.09 1.57", "Si 0.01 0.08 -3.12", "Si -2.71 0.09 -1.59", "Si 2.74 0.08 -1.56", "Si 2.75 0.08 1.55", "Si 1.81 2.60 -0.01", "Si -0.89 2.61 -1.57", "Si -0.90 2.62 1.56"]}}, "run_times": ["r²SCAN relaxation of the host alone in the dipole's cell, with a search for lower electronic states, in our DFT code (896 atoms): 529 s on 32 vCPUs (AMD EPYC).", "a search of a defect's sites and shapes, with the learned potential PET-MAD, 2 runs (896 atoms): 366 to 409 s each on 16 vCPUs (AMD EPYC).", "r²SCAN relaxation of the defect in the dipole's cell, with a search for lower electronic states, in our DFT code, 19 runs (896 atoms): 55 to 353 s each on one H100.", "relaxations with a learned potential, and not DFT, 10 runs (896 atoms): 7 to 25 s each on one shared H100.", "HSE06 single point of the defect in the dipole's cell, with a search for lower electronic states, in our DFT code, 6 runs (896 atoms): 72 to 121 s each on one H100.", "HSE06 single point of the host alone in the dipole's cell, with a search for lower electronic states, in our DFT code (896 atoms): 61 s on one H200.", "r²SCAN relaxation of carriers that the clean core traps, in the dipole's cell, with a search for lower electronic states, in our DFT code, 2 runs (896 atoms): 951 to 1,239 s each on 32 vCPUs (AMD EPYC).", "HSE06 single point of carriers that the clean core traps, in the dipole's cell, with a search for lower electronic states, in our DFT code (896 atoms): 58 s on one H100.", "dielectric-dependent r²SCAN hybrid single point of the defect in the dipole's cell, with a search for lower electronic states, in our DFT code (896 atoms): 166 s on one H100.", "dielectric-dependent r²SCAN hybrid single point of the host alone in the dipole's cell, with a search for lower electronic states, in our DFT code (896 atoms): 83 s on one H100.", "r²SCAN relaxation of the host alone in the perfect supercell, with a search for lower electronic states, in our DFT code (896 atoms): 455 s on 32 vCPUs (AMD EPYC).", "r²SCAN relaxation of the defect in the perfect supercell, with a search for lower electronic states, in our DFT code, 12 runs (896 atoms): 42 to 209 s each on one H100.", "HSE06 single point of the defect in the perfect supercell, with a search for lower electronic states, in our DFT code, 4 runs (896 atoms): 70 to 134 s each on one H100.", "HSE06 single point of the host alone in the perfect supercell, with a search for lower electronic states, in our DFT code (896 atoms): 61 s on one H200.", "dielectric-dependent r²SCAN hybrid single point of the defect in the perfect supercell, with a search for lower electronic states, in our DFT code (896 atoms): 206 s on one H100.", "dielectric-dependent r²SCAN hybrid single point of the host alone in the perfect supercell, with a search for lower electronic states, in our DFT code (896 atoms): 88 s on one H100."]}